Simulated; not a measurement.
{"material": "Si₀.₁₂₅Ge₀.₈₇₅/GaP₀.₈₇₅Sb₀.₁₂₅ on Si₀.₁₂₅Ge₀.₈₇₅(110)", "family": "junctions between semiconductors of different families", "design": {"substrate": "Si0.125Ge0.875", "face": "110", "first": "Si0.125Ge0.875", "second": "GaP0.875Sb0.125"}, "junction": "Si₀.₁₂₅Ge₀.₈₇₅/GaP₀.₈₇₅Sb₀.₁₂₅ on Si₀.₁₂₅Ge₀.₈₇₅(110)", "substrate": "Si0.125Ge0.875", "face": "110", "method": "VASP. Each layer is strained to the substrate's lattice and relaxed in r²SCAN+rVV10. Its band edges are HSE06's, plus the shift that spin–orbit coupling gives the valence edge in r²SCAN. A superlattice of the two, relaxed in r²SCAN, lines them up. An alloy's conduction edge is the centre of its lowest unfolded valley. Its valence edge comes from the centre of its cell's three top levels, split again by the standard three-band formula, with its parents' calculated splitting under this strain and the cell's own strength of spin–orbit coupling.", "check_against_measurements": {"summary": "Against 14 measured junctions between families, the barrier for holes missed by 0.38 eV on average and by up to 0.75. Ten have germanium or its tin alloy as one side, six of them from one laboratory, and all ten steps came out too large in size. Only two join a III–V to a II–VI, and both came out about 0.2 eV too small. The other two, with silicon and copper chloride, came out 0.6 eV too small, and silicon-rich layers were left out of these rules after that was seen. Ten were measured on (001), where the offset depends on the interface's make-up, and all were calculated on (110). Barriers for electrons missed by 0.34 on average, their changes were no better than predicting none, and the gaps weren't scored.", "properties": {"barrier for holes": {"bar": "missed, with values 0.38 eV off on average against a bar of 0.34, though its error in a change is 0.17 where predicting no change has 0.49", "least_change_taken_as_resolved": "0.65 eV"}}, "failed": {"barrier for electrons": "an error in a change of 0.34 eV, against a bar of 0.17 and 0.33 for predicting no change"}}, "limits": "The atoms are at rest and the interfaces abrupt. Each layer is taken as coherent and uniform, whether or not it could be grown so. This method's gaps are mostly too small, by up to about 0.3 eV in cubic III–V compounds, 0.5 in cubic II–VI ones and 0.9 in ZnO, so it can close a narrow gap that is really open. Real interfaces between families mix and dope each other, which is left out. Against the centre of the top levels in cells of 256 atoms, in r²SCAN without spin–orbit coupling, an alloy's valence edge was mostly within 0.04 eV, but up to 0.12 too low in alloys of very unlike anions, whose highest, partly localised level lay up to 0.18 above it. The small cell also mixes the valleys, so the conduction edge can lie 0.3 eV above the cell's lowest level, and is then uncertain by about 0.1.", "definition": "A barrier is the step in energy that a carrier meets in passing from the first layer into the second, as the mean of the superlattice's two interfaces. For electrons it is the second layer's conduction edge less the first's, and for holes the first layer's valence edge less the second's.", "barriers_eV": {"HSE06": {"electrons": 0.212, "holes": 0.539}, "HSE06 with spin–orbit coupling": {"electrons": 0.212, "holes": 0.582}}, "alignment_as_calculated": "of type I, with both carriers in the first layer, though its smaller barrier is near enough to zero for the method's error to change the type", "first_layer": {"material": "Si0.125Ge0.875", "cell": "one special quasirandom structure of 32 atoms", "unstrained_a_by_Vegards_law_A": 5.623, "mean_strain_in_plane_percent": 0.0, "strain_along_growth_axis_percent": -0.08, "mean_tensile_stress_in_plane_GPa": 0.1, "mean_bond_lengths_A": {"Ge–Ge": 2.444, "Si–Ge": 2.406, "Si–Si": 2.37}, "band_gap_eV": {"HSE06": 0.942, "HSE06 with spin–orbit coupling": 0.855}, "HSE06_valleys_above_conduction_edge_eV": {"L": [0.02, 0.0, 0.02, 0.01], "Δ": [0.1, 0.1, 0.09], "X": [0.26, 0.21, 0.21], "Γ": [0.33]}, "splitting_of_top_two_valence_bands_from_its_parents_under_this_strain_eV": 0.0, "small_cells_own_highest_level_above_the_valence_edge_eV": 0.005, "structure_before_relaxing": {"cell_A": [[7.952, 0.0, 0.0], [0.0, 11.246, 0.0], [0.0, 0.0, 7.952]], "symbols": ["Si", "Si", "Ge", "Ge", "Ge", "Ge", "Ge", "Si", "Ge", "Ge", "Ge", "Ge", "Ge", "Ge", "Ge", "Si", "Ge", "Ge", "Ge", "Ge", "Ge", "Ge", "Ge", "Ge", "Ge", "Ge", "Ge", "Ge", "Ge", "Ge", "Ge", "Ge"], "positions_A": [[0.0, 0.0, 0.994], [0.0, 1.406, 2.982], [1.988, 2.812, 2.982], [1.988, 4.217, 0.994], [0.0, 0.0, 4.97], [0.0, 1.406, 6.958], [1.988, 2.812, 6.958], [1.988, 4.217, 4.97], [0.0, 5.623, 0.994], [0.0, 7.029, 2.982], [1.988, 8.434, 2.982], [1.988, 9.84, 0.994], [0.0, 5.623, 4.97], [0.0, 7.029, 6.958], [1.988, 8.434, 6.958], [1.988, 9.84, 4.97], [3.976, 0.0, 0.994], [3.976, 1.406, 2.982], [5.964, 2.812, 2.982], [5.964, 4.217, 0.994], [3.976, 0.0, 4.97], [3.976, 1.406, 6.958], [5.964, 2.812, 6.958], [5.964, 4.217, 4.97], [3.976, 5.623, 0.994], [3.976, 7.029, 2.982], [5.964, 8.434, 2.982], [5.964, 9.84, 0.994], [3.976, 5.623, 4.97], [3.976, 7.029, 6.958], [5.964, 8.434, 6.958], [5.964, 9.84, 4.97]]}, "structure_after_relaxing": {"cell_A": [[7.952, 0.0, 0.0], [0.0, 11.246, 0.0], [0.0, 0.0, 7.946]], "symbols": ["Si", "Si", "Ge", "Ge", "Ge", "Ge", "Ge", "Si", "Ge", "Ge", "Ge", "Ge", "Ge", "Ge", "Ge", "Si", "Ge", "Ge", "Ge", "Ge", "Ge", "Ge", "Ge", "Ge", "Ge", "Ge", "Ge", "Ge", "Ge", "Ge", "Ge", "Ge"], "positions_A": [[0.005, 0.028, 1.019], [0.008, 1.385, 2.962], [1.956, 2.805, 3.002], [1.984, 4.211, 0.997], [0.027, -0.001, 4.939], [0.009, 1.384, 6.971], [1.982, 2.829, 6.929], [1.979, 4.205, 4.961], [0.005, 5.629, 0.993], [0.009, 7.029, 2.988], [1.984, 8.463, 3.003], [1.957, 9.87, 0.998], [0.028, 5.6, 4.966], [0.009, 7.029, 6.945], [1.979, 8.47, 6.931], [1.983, 9.846, 4.963], [3.971, 0.006, 0.994], [3.967, 1.406, 2.988], [5.995, 2.776, 2.98], [5.968, 4.211, 0.997], [3.949, -0.023, 4.966], [3.966, 1.407, 6.945], [5.969, 2.798, 6.952], [5.973, 4.205, 4.962], [3.971, 5.623, 0.997], [3.967, 7.035, 2.984], [5.968, 8.433, 2.981], [5.995, 9.869, 0.998], [3.949, 5.594, 4.962], [3.967, 7.035, 6.949], [5.973, 8.44, 6.953], [5.969, 9.846, 4.963]]}}, "second_layer": {"material": "GaP0.875Sb0.125", "cell": "one special quasirandom structure of 32 atoms", "unstrained_a_by_Vegards_law_A": 5.519, "mean_strain_in_plane_percent": 1.88, "strain_along_growth_axis_percent": -0.89, "mean_tensile_stress_in_plane_GPa": 3.3, "mean_bond_lengths_A": {"Ga–P": 2.392, "Ga–Sb": 2.572}, "band_gap_eV": {"HSE06": 1.693, "HSE06 with spin–orbit coupling": 1.648}, "HSE06_valleys_above_conduction_edge_eV": {"L": [0.02, 0.0, 0.29, 0.25], "Δ": [0.12, 0.1, 0.14], "X": [0.18, 0.15, 0.13], "Γ": [0.14]}, "splitting_of_top_two_valence_bands_from_its_parents_under_this_strain_eV": 0.159, "small_cells_own_highest_level_above_the_valence_edge_eV": 0.061, "structure_before_relaxing": {"cell_A": [[7.952, 0.0, 0.0], [0.0, 11.246, 0.0], [0.0, 0.0, 7.718]], "symbols": ["Ga", "P", "Ga", "P", "Ga", "P", "Ga", "P", "Ga", "P", "Ga", "P", "Ga", "P", "Ga", "P", "Ga", "P", "Ga", "P", "Ga", "Sb", "Ga", "P", "Ga", "P", "Ga", "P", "Ga", "P", "Ga", "Sb"], "positions_A": [[0.0, 0.0, 0.965], [0.0, 1.406, 2.894], [1.988, 2.812, 2.894], [1.988, 4.217, 0.965], [0.0, 0.0, 4.824], [0.0, 1.406, 6.753], [1.988, 2.812, 6.753], [1.988, 4.217, 4.824], [0.0, 5.623, 0.965], [0.0, 7.029, 2.894], [1.988, 8.434, 2.894], [1.988, 9.84, 0.965], [0.0, 5.623, 4.824], [0.0, 7.029, 6.753], [1.988, 8.434, 6.753], [1.988, 9.84, 4.824], [3.976, 0.0, 0.965], [3.976, 1.406, 2.894], [5.964, 2.812, 2.894], [5.964, 4.217, 0.965], [3.976, 0.0, 4.824], [3.976, 1.406, 6.753], [5.964, 2.812, 6.753], [5.964, 4.217, 4.824], [3.976, 5.623, 0.965], [3.976, 7.029, 2.894], [5.964, 8.434, 2.894], [5.964, 9.84, 0.965], [3.976, 5.623, 4.824], [3.976, 7.029, 6.753], [5.964, 8.434, 6.753], [5.964, 9.84, 4.824]]}, "structure_after_relaxing": {"cell_A": [[7.952, 0.0, 0.0], [0.0, 11.246, 0.0], [0.0, 0.0, 7.736]], "symbols": ["Ga", "P", "Ga", "P", "Ga", "P", "Ga", "P", "Ga", "P", "Ga", "P", "Ga", "P", "Ga", "P", "Ga", "P", "Ga", "P", "Ga", "Sb", "Ga", "P", "Ga", "P", "Ga", "P", "Ga", "P", "Ga", "Sb"], "positions_A": [[0.009, -0.01, 0.976], [0.025, 1.452, 2.88], [1.985, 2.835, 2.874], [1.968, 4.269, 0.99], [0.121, 0.112, 4.835], [0.032, 1.462, 6.795], [1.872, 2.949, 6.789], [1.967, 4.263, 4.812], [0.022, 5.613, 0.991], [0.019, 7.003, 2.881], [1.961, 8.396, 2.896], [1.97, 9.811, 0.988], [0.002, 5.642, 4.815], [0.018, 7.002, 6.792], [1.986, 8.419, 6.776], [1.95, 9.817, 4.813], [3.979, -0.132, 1.08], [3.951, 1.441, 2.861], [5.97, 2.807, 2.899], [5.988, 4.259, 0.987], [3.826, -0.012, 4.693], [3.962, 1.449, 6.784], [6.096, 2.913, 6.766], [5.99, 4.261, 4.812], [3.957, 5.59, 0.969], [3.955, 7.001, 2.883], [5.983, 8.281, 2.793], [5.988, 9.797, 0.996], [3.978, 5.613, 4.836], [3.956, 7.0, 6.791], [5.962, 8.31, 6.893], [5.978, 9.832, 4.824]]}}, "superlattice_before_relaxing": {"cell_A": [[7.952, 0.0, 0.0], [0.0, 11.246, 0.0], [0.0, 0.0, 31.363]], "symbols": ["Si", "Si", "Ge", "Ge", "Ge", "Ge", "Ge", "Si", "Ge", "Ge", "Ge", "Ge", "Ge", "Ge", "Ge", "Si", "Ge", "Ge", "Ge", "Ge", "Ge", "Ge", "Ge", "Ge", "Ge", "Ge", "Ge", "Ge", "Ge", "Ge", "Ge", "Ge", "Si", "Si", "Ge", "Ge", "Ge", "Ge", "Ge", "Si", "Ge", "Ge", "Ge", "Ge", "Ge", "Ge", "Ge", "Si", "Ge", "Ge", "Ge", "Ge", "Ge", "Ge", "Ge", "Ge", "Ge", "Ge", "Ge", "Ge", "Ge", "Ge", "Ge", "Ge", "Ga", "P", "Ga", "P", "Ga", "P", "Ga", "P", "Ga", "P", "Ga", "P", "Ga", "P", "Ga", "P", "Ga", "P", "Ga", "P", "Ga", "Sb", "Ga", "P", "Ga", "P", "Ga", "P", "Ga", "P", "Ga", "Sb", "Ga", "P", "Ga", "P", "Ga", "P", "Ga", "P", "Ga", "P", "Ga", "P", "Ga", "P", "Ga", "P", "Ga", "P", "Ga", "P", "Ga", "Sb", "Ga", "P", "Ga", "P", "Ga", "P", "Ga", "P", "Ga", "Sb"], "positions_A": [[0.005, 0.028, 1.019], [0.008, 1.385, 2.962], [1.956, 2.805, 3.002], [1.984, 4.211, 0.997], [0.027, 11.245, 4.939], [0.009, 1.384, 6.971], [1.982, 2.829, 6.929], [1.979, 4.205, 4.961], [0.005, 5.629, 0.993], [0.009, 7.029, 2.988], [1.984, 8.463, 3.003], [1.957, 9.87, 0.998], [0.028, 5.6, 4.966], [0.009, 7.029, 6.945], [1.979, 8.47, 6.931], [1.983, 9.846, 4.963], [3.971, 0.006, 0.994], [3.967, 1.406, 2.988], [5.995, 2.776, 2.98], [5.968, 4.211, 0.997], [3.949, 11.223, 4.966], [3.966, 1.407, 6.945], [5.969, 2.798, 6.952], [5.973, 4.205, 4.962], [3.971, 5.623, 0.997], [3.967, 7.035, 2.984], [5.968, 8.433, 2.981], [5.995, 9.869, 0.998], [3.949, 5.594, 4.962], [3.967, 7.035, 6.949], [5.973, 8.44, 6.953], [5.969, 9.846, 4.963], [0.005, 0.028, 8.965], [0.008, 1.385, 10.908], [1.956, 2.805, 10.948], [1.984, 4.211, 8.943], [0.027, 11.245, 12.885], [0.009, 1.384, 14.917], [1.982, 2.829, 14.875], [1.979, 4.205, 12.907], [0.005, 5.629, 8.94], [0.009, 7.029, 10.934], [1.984, 8.463, 10.949], [1.957, 9.87, 8.944], [0.028, 5.6, 12.912], [0.009, 7.029, 14.891], [1.979, 8.47, 14.877], [1.983, 9.846, 12.909], [3.971, 0.006, 8.94], [3.967, 1.406, 10.934], [5.995, 2.776, 10.926], [5.968, 4.211, 8.943], [3.949, 11.223, 12.912], [3.966, 1.407, 14.891], [5.969, 2.798, 14.898], [5.973, 4.205, 12.908], [3.971, 5.623, 8.943], [3.967, 7.035, 10.93], [5.968, 8.433, 10.927], [5.995, 9.869, 8.944], [3.949, 5.594, 12.908], [3.967, 7.035, 14.895], [5.973, 8.44, 14.899], [5.969, 9.846, 12.909], [0.009, 11.236, 16.868], [0.025, 1.452, 18.772], [1.985, 2.835, 18.766], [1.968, 4.269, 16.882], [0.121, 0.112, 20.728], [0.032, 1.462, 22.687], [1.872, 2.949, 22.681], [1.967, 4.263, 20.704], [0.022, 5.613, 16.883], [0.019, 7.003, 18.774], [1.961, 8.396, 18.788], [1.97, 9.811, 16.881], [0.002, 5.642, 20.707], [0.018, 7.002, 22.684], [1.986, 8.419, 22.668], [1.95, 9.817, 20.705], [3.979, 11.114, 16.972], [3.951, 1.441, 18.754], [5.97, 2.807, 18.791], [5.988, 4.259, 16.879], [3.826, 11.234, 20.585], [3.962, 1.449, 22.676], [6.096, 2.913, 22.658], [5.99, 4.261, 20.705], [3.957, 5.59, 16.862], [3.955, 7.001, 18.776], [5.983, 8.281, 18.685], [5.988, 9.797, 16.888], [3.978, 5.613, 20.728], [3.956, 7.0, 22.683], [5.962, 8.31, 22.785], [5.978, 9.832, 20.716], [0.009, 11.236, 24.604], [0.025, 1.452, 26.507], [1.985, 2.835, 26.502], [1.968, 4.269, 24.618], [0.121, 0.112, 28.463], [0.032, 1.462, 30.423], [1.872, 2.949, 30.417], [1.967, 4.263, 28.44], [0.022, 5.613, 24.618], [0.019, 7.003, 26.509], [1.961, 8.396, 26.524], [1.97, 9.811, 24.616], [0.002, 5.642, 28.442], [0.018, 7.002, 30.42], [1.986, 8.419, 30.404], [1.95, 9.817, 28.441], [3.979, 11.114, 24.708], [3.951, 1.441, 26.489], [5.97, 2.807, 26.527], [5.988, 4.259, 24.615], [3.826, 11.234, 28.321], [3.962, 1.449, 30.412], [6.096, 2.913, 30.394], [5.99, 4.261, 28.44], [3.957, 5.59, 24.597], [3.955, 7.001, 26.511], [5.983, 8.281, 26.421], [5.988, 9.797, 24.624], [3.978, 5.613, 28.464], [3.956, 7.0, 30.419], [5.962, 8.31, 30.521], [5.978, 9.832, 28.452]]}, "superlattice_after_relaxing": {"cell_A": [[7.952, 0.0, 0.0], [0.0, 11.246, 0.0], [0.0, 0.0, 31.363]], "symbols": ["Si", "Si", "Ge", "Ge", "Ge", "Ge", "Ge", "Si", "Ge", "Ge", "Ge", "Ge", "Ge", "Ge", "Ge", "Si", "Ge", "Ge", "Ge", "Ge", "Ge", "Ge", "Ge", "Ge", "Ge", "Ge", "Ge", "Ge", "Ge", "Ge", "Ge", "Ge", "Si", "Si", "Ge", "Ge", "Ge", "Ge", "Ge", "Si", "Ge", "Ge", "Ge", "Ge", "Ge", "Ge", "Ge", "Si", "Ge", "Ge", "Ge", "Ge", "Ge", "Ge", "Ge", "Ge", "Ge", "Ge", "Ge", "Ge", "Ge", "Ge", "Ge", "Ge", "Ga", "P", "Ga", "P", "Ga", "P", "Ga", "P", "Ga", "P", "Ga", "P", "Ga", "P", "Ga", "P", "Ga", "P", "Ga", "P", "Ga", "Sb", "Ga", "P", "Ga", "P", "Ga", "P", "Ga", "P", "Ga", "Sb", "Ga", "P", "Ga", "P", "Ga", "P", "Ga", "P", "Ga", "P", "Ga", "P", "Ga", "P", "Ga", "P", "Ga", "P", "Ga", "P", "Ga", "Sb", "Ga", "P", "Ga", "P", "Ga", "P", "Ga", "P", "Ga", "Sb"], "positions_A": [[0.013, 0.103, 0.974], [0.009, 1.47, 2.93], [1.957, 2.888, 3.015], [1.952, 4.29, 1.012], [0.028, 11.338, 4.927], [0.012, 1.474, 6.967], [1.985, 2.92, 6.959], [1.987, 4.278, 4.98], [0.013, 5.734, 1.036], [0.009, 7.141, 3.025], [1.976, 8.566, 3.034], [1.931, 9.874, 0.97], [0.032, 5.666, 4.969], [0.012, 7.11, 6.946], [1.979, 8.559, 6.952], [1.988, 9.946, 4.99], [3.982, -0.061, 1.128], [3.974, 1.484, 3.011], [5.999, 2.872, 2.965], [6.003, 4.287, 0.958], [3.95, 11.328, 5.005], [3.967, 1.501, 6.979], [5.97, 2.889, 6.975], [5.97, 4.28, 4.968], [3.965, 5.665, 0.991], [3.972, 7.141, 2.959], [5.982, 8.541, 3.057], [6.038, 9.864, 1.022], [3.949, 5.681, 4.94], [3.967, 7.12, 6.94], [5.976, 8.524, 6.989], [5.966, 9.948, 5.022], [0.007, 0.117, 8.964], [0.01, 1.471, 10.906], [1.956, 2.892, 10.98], [1.984, 4.302, 8.974], [0.028, 11.346, 12.884], [0.007, 1.419, 14.95], [1.989, 2.861, 14.89], [1.981, 4.294, 12.944], [0.008, 5.72, 8.95], [0.011, 7.112, 10.948], [1.983, 8.55, 10.99], [1.956, 9.954, 8.975], [0.031, 5.698, 12.933], [0.006, 7.056, 14.959], [1.984, 8.506, 14.906], [1.983, 9.94, 12.954], [3.973, 0.09, 8.959], [3.967, 1.495, 10.943], [5.997, 2.864, 10.964], [5.971, 4.302, 8.973], [3.949, 11.32, 12.916], [3.968, 1.42, 14.939], [5.962, 2.841, 14.933], [5.973, 4.298, 12.957], [3.971, 5.714, 8.945], [3.967, 7.121, 10.936], [5.971, 8.518, 10.956], [6.0, 9.954, 8.976], [3.947, 5.689, 12.919], [3.969, 7.055, 14.951], [5.967, 8.481, 14.883], [5.97, 9.942, 12.929], [0.003, 11.163, 16.891], [0.024, 1.368, 18.797], [1.983, 2.746, 18.757], [1.991, 4.166, 16.854], [0.121, 0.025, 20.736], [0.029, 1.376, 22.69], [1.869, 2.863, 22.655], [1.962, 4.19, 20.684], [0.011, 5.512, 16.852], [0.019, 6.905, 18.75], [1.97, 8.301, 18.763], [1.991, 9.79, 16.899], [-0.001, 5.574, 20.7], [0.017, 6.927, 22.676], [1.986, 8.34, 22.65], [1.946, 9.728, 20.681], [3.973, 11.168, 16.853], [3.948, 1.369, 18.737], [5.966, 2.711, 18.805], [5.96, 4.157, 16.9], [3.823, 11.139, 20.549], [3.962, 1.363, 22.644], [6.096, 2.83, 22.637], [5.991, 4.189, 20.696], [3.964, 5.533, 16.871], [3.951, 6.907, 18.796], [5.971, 8.183, 18.616], [5.959, 9.772, 16.852], [3.976, 5.532, 20.742], [3.955, 6.924, 22.685], [5.96, 8.235, 22.752], [5.981, 9.74, 20.658], [0.006, 11.155, 24.604], [0.022, 1.367, 26.509], [1.984, 2.747, 26.469], [1.964, 4.183, 24.59], [0.12, 0.002, 28.452], [0.036, 1.385, 30.406], [1.852, 2.913, 30.401], [1.966, 4.173, 28.397], [0.016, 5.532, 24.604], [0.017, 6.924, 26.495], [1.962, 8.309, 26.485], [1.97, 9.734, 24.59], [0.002, 5.542, 28.417], [0.02, 6.953, 30.373], [1.981, 8.381, 30.379], [1.952, 9.727, 28.393], [3.977, 11.038, 24.688], [3.951, 1.356, 26.481], [5.968, 2.722, 26.489], [5.985, 4.175, 24.586], [3.821, 11.145, 28.319], [3.96, 1.429, 30.38], [6.117, 2.865, 30.351], [5.989, 4.173, 28.385], [3.955, 5.504, 24.588], [3.954, 6.917, 26.498], [5.979, 8.202, 26.396], [5.985, 9.719, 24.597], [3.977, 5.522, 28.445], [3.957, 6.958, 30.38], [5.97, 8.256, 30.544], [5.97, 9.741, 28.439]]}, "run_times": ["r²SCAN+rVV10 relaxation of a strained layer in VASP, 2 runs (32 atoms): 1,779 to 1,791 s each on 16 vCPUs (AMD EPYC).", "r²SCAN and HSE06 levels of a strained layer in VASP, 2 runs (32 atoms): 3,256 to 3,409 s each on 16 vCPUs (AMD EPYC).", "r²SCAN levels of a strained layer, without and with spin–orbit coupling, in VASP, 2 runs (32 atoms): 520 to 954 s each on 16 vCPUs (AMD EPYC).", "r²SCAN relaxation of the superlattice in VASP (128 atoms): 2,770 s on 60 vCPUs (Intel Xeon)."]}